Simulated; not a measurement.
{"material": "ZrB₁₂ on BAs(001)", "family": "metallic compounds on III–V and II–VI semiconductors", "design": {"semiconductor": "BAs", "face": "(001)", "contact": "ZrB12"}, "name": "ZrB₁₂ on BAs(001)", "semiconductor": "BAs", "semiconductor_face": "(001)", "contact": "ZrB12", "contact_structure": "relaxed from COD 8100741", "contact_space_group": "Fm-3m", "spin": "none, so any magnetic order is left out", "terminating_element": null, "segregated_element": null, "method": "Periodic cells of alternating semiconductor and contact, each with two interfaces and its own orientation of the contact, which takes the strain. The learned potential PET-MAD chose each cell's endings and arrangement. Our DFT code then relaxed all but the semiconductor's middle in r²SCAN (PAW, 480 eV). A barrier joins r²SCAN's Fermi level to the bulk's HSE06 band edges through the electrostatic potential in that middle, with spin–orbit coupling in the valence edge. It and the interface energy are means of the cell's two interfaces. The interface energy is against the bulk semiconductor and the strained contact, whose strain energy is the learned potential's, at the chemical potentials given, and against the pure element for any added atoms. A relaxation has settled once its forces are under 0.12 eV/Å and the next step promises under 0.03 eV, or once they are under 0.35 eV/Å and two steps have gained under 0.03 eV.", "check_against_measurements": {"summary": "This method failed its comparison with measurements on such contacts. Against 47 published barriers of cleanly laid contacts on III–V crystals, nearly all pure metals and two on an antimony-covered face, it was 0.30 eV off (root mean square), and 0.19 eV too low on average. The difference between two contacts on one crystal was 0.22 eV off, which is worse than the 0.17 eV of predicting none, though the difference between two semiconductors under one metal did beat that. These compounds, the ordered alloys and interface energies are unchecked. So these values are this method's, and aren't known to be a real contact's.", "properties": {}}, "notes": ["with one cell, the barrier is that of the arrangement found, and another search could give a different one", "arsenic's chemical potential is against its layers as r²SCAN relaxed them, which lie much further apart than in grey arsenic", "every interface is clean and at 0 K; the search lets the outer 3 to 4 Å of each crystal mix, which for a reactive metal can take up most or all of the contact, as that may be only 11 Å thick", "the search is short and can miss the lowest arrangement, and the barriers have no image lowering or band bending", "the k-mesh is shifted to leave out the zone's centre, so states at a band's very edge aren't sampled; a negative barrier means that the Fermi level lies in the band, and its size is rough", "VASP supplied the band edges' small steps from the k-mesh to the true extrema, and the spin–orbit shift"], "electron_barrier_eV": 0.83, "hole_barrier_eV": 0.94, "hse06_band_gap_eV": 1.76, "interface_energy_J_per_m2": 1.84, "values_are": "means over the cells", "cells_without_a_result": 0, "barrier_standard_error_eV": 0.14, "barrier_standard_error_is": "from the 0.14 eV by which such a contact's cells usually scatter", "chemical_potentials_against_the_elements_eV": {"B": -0.1, "As": -0.1, "Zr": -1.73}, "cells": [{"contact_face": "(100)", "contact_strains_percent": [2.4, 2.4], "area_angstrom2": 57.3, "formula": "As50B125Zr8", "electron_barrier_eV": 0.83, "hole_barrier_eV": 0.94, "interface_energy_J_per_m2": 1.84, "k_mesh": [4, 4, 1], "largest_force_eV_per_angstrom": 0.228, "relaxation_settled": true, "thickest_mixed_layer_angstrom": 0.0, "contact_atoms": 88, "contact_atoms_over_3.6_angstrom_from_the_semiconductors": 54, "structure_from_the_learned_potential": {"lattice_angstrom": [[3.384, 6.769, 0.0], [-6.769, 3.384, 0.0], [1.757, 0.136, 36.72]], "species": ["B", "B", "B", "B", "B", "B", "B", "B", "B", "B", "B", "B", "B", "B", "B", "B", "B", "Zr", "Zr", "B", "B", "B", "B", "B", "B", "B", "As", "As", "As", "As", "As", "B", "B", "B", "B", "B", "As", "As", "As", "As", "As", "B", "B", "B", "B", "B", "As", "As", "As", "As", "As", "B", "B", "B", "B", "B", "As", "As", "As", "As", "As", "B", "B", "B", "B", "B", "As", "As", "As", "As", "As", "B", "B", "B", "B", "B", "As", "As", "As", "As", "As", "B", "B", "B", "B", "B", "As", "As", "As", "As", "As", "B", "B", "B", "B", "B", "As", "As", "As", "As", "As", "B", "B", "B", "B", "B", "As", "As", "As", "As", "As", "B", "B", "B", "B", "B", "As", "As", "As", "As", "As", "B", "B", "B", "B", "B", "B", "Zr", "B", "B", "Zr", "B", "B", "B", "B", "B", "B", "B", "B", "B", "B", "B", "B", "B", "B", "B", "B", "B", "B", "B", "B", "B", "B", "B", "B", "Zr", "Zr", "B", "B", "B", "B", "B", "B", "B", "B", "B", "B", "B", "B", "B", "B", "B", "B", "B", "B", "B", "B", "B", "B", "B", "B", "Zr", "Zr"], "cartesian_positions_angstrom": [[1.04, 4.278, -15.878], [-0.692, 3.715, -15.876], [-4.611, 4.345, -15.871], [0.462, 6.005, -15.877], [-4.031, 2.606, -15.858], [-6.347, 3.736, -15.856], [-1.275, 5.453, -15.854], [-2.406, 8.786, -15.796], [1.043, 7.059, -14.638], [-1.231, 2.663, -14.606], [-4.693, 7.127, -14.593], [-2.942, 2.108, -14.577], [-4.107, 5.406, -14.574], [-0.651, 0.822, -14.576], [-2.312, 6.026, -14.557], [-2.944, 7.756, -14.44], [-0.259, 7.586, -13.783], [-0.114, 4.839, -13.802], [-5.132, 3.223, -13.789], [0.093, 2.062, -13.77], [-2.834, 4.685, -13.725], [-5.212, 5.907, -13.32], [-4.326, 8.268, -13.309], [-2.278, 3.228, -13.311], [-1.713, 7.104, -13.296], [2.044, 6.518, -13.282], [-4.944, 6.941, -11.582], [-1.759, 2.88, -11.356], [1.743, 7.185, -11.334], [-1.723, 7.248, -11.258], [-5.09, 2.986, -11.158], [0.049, 3.394, -10.33], [0.01, 6.854, -10.194], [-3.404, 6.808, -10.191], [-3.377, 3.282, -10.088], [3.372, 6.774, -10.088], [-0.017, 5.087, -9.084], [-3.364, 5.075, -9.037], [0.074, 1.732, -8.984], [-3.467, 8.46, -8.916], [0.022, 8.439, -8.847], [-1.683, 5.083, -7.829], [-5.039, 5.09, -7.786], [1.634, 5.07, -7.771], [-1.642, 1.699, -7.747], [-1.722, 8.455, -7.744], [-1.677, 3.403, -6.588], [-1.698, 6.756, -6.582], [-5.076, 3.395, -6.58], [1.684, 3.385, -6.577], [1.697, 6.766, -6.573], [-0.002, 6.775, -5.385], [-3.378, 3.393, -5.392], [-3.389, 6.766, -5.385], [-6.766, 3.381, -5.378], [-0.001, 3.386, -5.377], [-3.384, 1.699, -4.192], [-3.386, 5.079, -4.187], [-3.379, 8.459, -4.187], [-0.004, 1.692, -4.186], [0.004, 5.082, -4.187], [1.692, 5.077, -2.992], [-1.692, 1.692, -2.992], [-1.692, 5.077, -2.992], [-1.692, 8.461, -2.992], [-5.077, 5.077, -2.992], [1.692, 6.769, -1.795], [-1.692, 3.384, -1.795], [-1.692, 6.769, -1.795], [-5.077, 3.384, -1.795], [1.692, 3.384, -1.795], [-3.384, 6.769, -0.598], [-6.769, 3.384, -0.598], [0.0, 3.384, -0.598], [0.0, 6.769, -0.598], [-3.384, 3.384, -0.598], [-3.384, 8.461, 0.598], [0.0, 1.692, 0.598], [0.0, 5.077, 0.598], [-3.384, 1.692, 0.598], [-3.384, 5.077, 0.598], [-1.692, 5.077, 1.795], [-1.692, 8.461, 1.795], [-5.077, 5.077, 1.795], [1.692, 5.077, 1.795], [-1.692, 1.692, 1.795], [-1.692, 6.769, 2.992], [-5.077, 3.384, 2.992], [-5.077, 6.769, 2.992], [1.692, 6.769, 2.992], [-1.692, 3.384, 2.992], [-0.004, 3.381, 4.187], [-0.001, 6.775, 4.185], [-3.387, 3.386, 4.189], [-3.384, 6.767, 4.187], [-3.381, 10.145, 4.192], [-0.012, 5.081, 5.371], [-3.398, 1.699, 5.388], [-3.384, 5.081, 5.384], [-3.366, 8.45, 5.394], [0.006, 1.683, 5.385], [1.686, 5.038, 6.538], [-1.702, 1.716, 6.555], [-1.7, 5.136, 6.582], [-5.068, 5.035, 6.59], [-1.681, 8.454, 6.638], [1.663, 6.74, 7.668], [-1.688, 3.458, 7.723], [-5.06, 6.719, 7.748], [-5.065, 3.363, 7.858], [-1.694, 6.792, 7.894], [0.008, 3.382, 8.887], [3.285, 6.748, 8.906], [-3.309, 3.427, 9.027], [0.076, 6.762, 9.03], [-3.446, 6.747, 9.081], [-0.369, 1.695, 9.972], [-2.866, 1.726, 10.098], [-3.888, 8.506, 10.156], [0.4, 4.99, 10.168], [-3.198, 5.072, 10.279], [-3.4, 8.861, 12.112], [-4.034, 5.07, 12.129], [-2.924, 1.535, 12.13], [-0.072, 4.519, 12.146], [-1.936, 9.39, 12.543], [-1.548, 3.984, 12.553], [-1.774, 6.609, 12.598], [0.99, 6.864, 12.609], [-4.513, 6.524, 12.616], [-0.029, 1.633, 12.622], [-2.268, 2.68, 13.349], [-4.611, 3.919, 13.365], [2.278, 6.16, 13.403], [-3.994, 2.103, 13.405], [1.008, 3.866, 13.435], [-2.904, 4.489, 13.431], [-3.932, 7.836, 13.449], [0.449, 5.55, 13.468], [-1.217, 2.194, 14.677], [-5.654, 4.425, 14.686], [-0.616, 0.462, 14.692], [-1.167, 7.85, 14.695], [-2.889, 7.266, 14.707], [0.512, 2.778, 14.711], [-0.61, 6.114, 14.717], [-2.338, 5.524, 14.71], [-3.474, 6.122, 15.955], [-1.781, 1.04, 15.938], [-2.305, 8.424, 15.95], [-0.663, 3.333, 15.95], [-1.194, 4.957, 15.96], [-6.231, 3.277, 15.945], [-0.02, 7.271, 15.946], [-5.092, 5.574, 15.948], [1.639, 5.008, 15.945], [-3.434, 3.328, 15.951], [-0.606, 6.121, 17.193], [-5.686, 4.432, 17.204], [-1.172, 7.828, 17.206], [0.508, 2.755, 17.191], [-2.321, 5.56, 17.216], [-0.621, 0.475, 17.194], [-2.883, 7.268, 17.201], [-1.195, 2.176, 17.213], [-4.004, 2.167, 18.359], [1.064, 3.866, 18.347], [-4.582, 3.871, 18.365], [0.505, 5.572, 18.344], [-2.301, 2.734, 18.375], [-3.996, 7.818, 18.35], [-2.877, 4.446, 18.364], [2.211, 6.142, 18.358], [-5.153, 2.703, 19.621], [-0.089, 4.442, 19.604], [-4.032, 5.032, 19.612], [1.056, 6.726, 19.609], [-2.886, 1.576, 19.638], [-4.565, 6.656, 19.597], [-1.707, 3.894, 19.607], [-3.396, 8.946, 19.604], [-0.044, 1.621, 19.609], [-1.758, 6.719, 19.663]]}, "structure_relaxed_in_r2scan": {"lattice_angstrom": [[3.384, 6.769, 0.0], [-6.769, 3.384, 0.0], [1.594, -0.037, 36.721]], "species": ["B", "B", "B", "B", "B", "B", "B", "B", "B", "B", "B", "B", "B", "B", "B", "B", "B", "Zr", "Zr", "B", "B", "B", "B", "B", "B", "B", "As", "As", "As", "As", "As", "B", "B", "B", "B", "B", "As", "As", "As", "As", "As", "B", "B", "B", "B", "B", "As", "As", "As", "As", "As", "B", "B", "B", "B", "B", "As", "As", "As", "As", "As", "B", "B", "B", "B", "B", "As", "As", "As", "As", "As", "B", "B", "B", "B", "B", "As", "As", "As", "As", "As", "B", "B", "B", "B", "B", "As", "As", "As", "As", "As", "B", "B", "B", "B", "B", "As", "As", "As", "As", "As", "B", "B", "B", "B", "B", "As", "As", "As", "As", "As", "B", "B", "B", "B", "B", "As", "As", "As", "As", "As", "B", "B", "B", "B", "B", "B", "Zr", "B", "B", "Zr", "B", "B", "B", "B", "B", "B", "B", "B", "B", "B", "B", "B", "B", "B", "B", "B", "B", "B", "B", "B", "B", "B", "B", "B", "Zr", "Zr", "B", "B", "B", "B", "B", "B", "B", "B", "B", "B", "B", "B", "B", "B", "B", "B", "B", "B", "B", "B", "B", "B", "B", "B", "Zr", "Zr"], "cartesian_positions_angstrom": [[1.23, 4.444, -15.941], [-0.518, 3.904, -15.94], [-4.442, 4.528, -15.925], [0.656, 6.18, -15.944], [-3.847, 2.8, -15.912], [-6.175, 3.916, -15.927], [-1.086, 5.632, -15.924], [-2.184, 8.962, -15.894], [1.193, 7.241, -14.7], [-1.059, 2.856, -14.677], [-4.492, 7.29, -14.665], [-2.774, 2.299, -14.634], [-3.916, 5.569, -14.621], [-0.491, 1.039, -14.658], [-2.122, 6.162, -14.65], [-2.694, 7.91, -14.585], [-0.097, 7.806, -13.812], [0.134, 5.002, -13.822], [-5.022, 3.407, -13.827], [0.238, 2.262, -13.809], [-2.67, 4.89, -13.722], [-5.056, 6.166, -13.37], [-3.985, 8.596, -13.737], [-2.092, 3.4, -13.358], [-1.564, 7.228, -13.375], [2.237, 6.716, -13.389], [-5.062, 7.0, -11.465], [-1.74, 2.914, -11.355], [1.778, 7.137, -11.355], [-1.725, 7.285, -11.313], [-5.077, 3.047, -11.169], [0.017, 3.333, -10.274], [0.001, 6.839, -10.225], [-3.418, 6.836, -10.215], [-3.359, 3.298, -10.103], [3.386, 6.769, -10.083], [-0.027, 5.074, -9.069], [-3.364, 5.087, -9.036], [0.045, 1.705, -8.944], [-3.448, 8.459, -8.915], [0.023, 8.436, -8.871], [-1.69, 5.085, -7.816], [-5.039, 5.08, -7.781], [1.638, 5.068, -7.772], [-1.658, 1.676, -7.733], [-1.714, 8.449, -7.744], [-1.683, 3.391, -6.586], [-1.7, 6.753, -6.576], [-5.069, 3.386, -6.575], [1.683, 3.38, -6.577], [1.69, 6.752, -6.558], [-0.007, 6.766, -5.376], [-3.379, 3.387, -5.384], [-3.391, 6.766, -5.382], [-6.765, 3.375, -5.376], [-0.002, 3.38, -5.38], [-3.384, 1.69, -4.187], [-3.386, 5.074, -4.186], [-3.379, 8.454, -4.184], [-0.004, 1.687, -4.186], [0.002, 5.071, -4.184], [1.692, 5.077, -2.992], [-1.692, 1.692, -2.992], [-1.692, 5.077, -2.992], [-1.692, 8.461, -2.992], [-5.077, 5.077, -2.992], [1.692, 6.769, -1.795], [-1.692, 3.384, -1.795], [-1.692, 6.769, -1.795], [-5.077, 3.384, -1.795], [1.692, 3.384, -1.795], [-3.384, 6.769, -0.598], [-6.769, 3.384, -0.598], [0.0, 3.384, -0.598], [0.0, 6.769, -0.598], [-3.384, 3.384, -0.598], [-3.384, 8.461, 0.598], [0.0, 1.692, 0.598], [0.0, 5.077, 0.598], [-3.384, 1.692, 0.598], [-3.384, 5.077, 0.598], [-1.692, 5.077, 1.795], [-1.692, 8.461, 1.795], [-5.077, 5.077, 1.795], [1.692, 5.077, 1.795], [-1.692, 1.692, 1.795], [-1.692, 6.769, 2.992], [-5.077, 3.384, 2.992], [-5.077, 6.769, 2.992], [1.692, 6.769, 2.992], [-1.692, 3.384, 2.992], [-0.004, 3.38, 4.184], [0.0, 6.774, 4.183], [-3.384, 3.39, 4.188], [-3.384, 6.771, 4.186], [-3.38, 10.148, 4.189], [-0.012, 5.08, 5.367], [-3.395, 1.699, 5.382], [-3.386, 5.085, 5.383], [-3.371, 8.454, 5.392], [0.006, 1.683, 5.382], [1.682, 5.044, 6.538], [-1.7, 1.712, 6.552], [-1.697, 5.132, 6.579], [-5.068, 5.041, 6.588], [-1.679, 8.459, 6.624], [1.668, 6.744, 7.679], [-1.692, 3.447, 7.721], [-5.064, 6.727, 7.748], [-5.063, 3.365, 7.844], [-1.69, 6.796, 7.878], [0.001, 3.386, 8.889], [3.301, 6.747, 8.909], [-3.315, 3.425, 9.025], [0.073, 6.766, 9.039], [-3.437, 6.756, 9.073], [-0.334, 1.695, 9.976], [-2.873, 1.728, 10.12], [-3.848, 8.511, 10.158], [0.374, 4.987, 10.164], [-3.15, 5.078, 10.264], [-3.369, 8.861, 12.166], [-3.977, 5.054, 12.174], [-2.923, 1.562, 12.185], [-0.044, 4.53, 12.196], [-1.883, 9.446, 12.535], [-1.55, 3.97, 12.564], [-1.759, 6.62, 12.629], [1.034, 6.861, 12.621], [-4.498, 6.529, 12.615], [0.024, 1.64, 12.636], [-2.244, 2.687, 13.401], [-4.58, 3.918, 13.425], [2.3, 6.159, 13.444], [-3.99, 2.121, 13.459], [1.049, 3.871, 13.472], [-2.863, 4.494, 13.477], [-3.908, 7.827, 13.486], [0.477, 5.57, 13.512], [-1.189, 2.182, 14.709], [-5.622, 4.437, 14.736], [-0.58, 0.459, 14.722], [-1.132, 7.853, 14.735], [-2.86, 7.28, 14.744], [0.531, 2.789, 14.74], [-0.586, 6.111, 14.753], [-2.323, 5.539, 14.752], [-3.463, 6.147, 15.97], [-1.752, 1.027, 15.951], [-2.273, 8.439, 15.966], [-0.646, 3.341, 15.95], [-1.171, 4.953, 15.969], [-6.201, 3.275, 15.954], [0.017, 7.272, 15.959], [-5.069, 5.6, 15.966], [1.658, 5.018, 15.929], [-3.416, 3.302, 15.957], [-0.589, 6.13, 17.194], [-5.671, 4.443, 17.211], [-1.143, 7.825, 17.214], [0.522, 2.762, 17.197], [-2.297, 5.575, 17.211], [-0.586, 0.482, 17.203], [-2.846, 7.273, 17.211], [-1.158, 2.178, 17.213], [-3.965, 2.18, 18.328], [1.082, 3.89, 18.314], [-4.548, 3.874, 18.329], [0.528, 5.579, 18.318], [-2.281, 2.751, 18.328], [-3.974, 7.823, 18.326], [-2.859, 4.448, 18.325], [2.237, 6.132, 18.328], [-5.133, 2.705, 19.577], [-0.083, 4.459, 19.568], [-4.011, 5.045, 19.573], [1.088, 6.742, 19.565], [-2.819, 1.589, 19.59], [-4.556, 6.652, 19.554], [-1.688, 3.914, 19.571], [-3.36, 8.947, 19.567], [-0.033, 1.622, 19.578], [-1.718, 6.697, 19.6]]}}], "notes_on_the_results": {"notes": ["the chemical potentials given are in the middle of the range that the two crystals allow; the search could add or remove atoms at those, as if from a reservoir, and the interface energy includes what that gained; had the two crystals been their only source, with pure elements left over, the same cells would give about 2.1 J/m², or less if those elements reacted in turn"]}, "run_times": ["structure search with the learned potential PET-MAD (183 atoms): 1,072 s on 16 vCPUs (AMD EPYC).", "r²SCAN relaxation in our DFT code (183 atoms): 298 s on 16 vCPUs (AMD EPYC).", "r²SCAN single point in our DFT code (183 atoms): 731 s on 16 vCPUs (AMD EPYC)."]}